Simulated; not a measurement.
{"formula": "LiCu2BP2O8(OH)2", "space_group": "P2_12_12_1", "property": "altermagnetism and spin splitting", "method": {"name": "r²SCAN+U (U = 3 eV on Cu)", "program": "dft", "known_error": "Its classing of a given order agreed with a second analysis for all 137 antiferromagnets in our tests, and r²SCAN overstated the largest splitting by 40% in the one metal that we set against photoemission (Yang et al., arXiv:2405.12575)."}, "notes": ["These values belong to the calculated collinear order, which may well not be the real one, and another order would have others.", "The remaining notes are on the crystal's structure and ground state.", "In our tests on ten oxides and oxychlorides of divalent Cu, the gap in r²SCAN with a U missed measured ones by 0.4 eV on average, and was from 1.0 too narrow to 0.4 too wide.", "r²SCAN+U can choose the wrong magnetic order, or give one to a crystal that really has none."], "caution": "Some of these results are doubtful; see the notes after them.", "structure": {"cell": {"a": 5.313, "b": 7.931, "c": 17.456}, "sites": [["Li", "4a", 0.2396, 0.1317, 0.4524], ["Cu", "4a", 0.0368, 0.8253, 0.1566], ["Cu", "4a", 0.0555, 0.1605, 0.0189], ["H", "4a", 0.0503, 0.1361, 0.1788], ["H", "4a", 0.1106, 0.1626, 0.7595], ["B", "4a", 0.2188, 0.4145, 0.7653], ["P", "4a", 0.0621, 0.4934, 0.9078], ["P", "4a", 0.2444, 0.5388, 0.6195], ["O", "4a", 0.0116, 0.5183, 0.5682], ["O", "4a", 0.0234, 0.4319, 0.8237], ["O", "4a", 0.0275, 0.5418, 0.2933], ["O", "4a", 0.0677, 0.6055, 0.1073], ["O", "4a", 0.1302, 0.2896, 0.1087], ["O", "4a", 0.1497, 0.5353, 0.7046], ["O", "4a", 0.1867, 0.3502, 0.953], ["O", "4a", 0.1972, 0.0362, 0.5591], ["O", "4a", 0.2258, 0.2428, 0.7357], ["O", "4a", 0.2346, 0.6486, 0.9078]], "relaxed_in": "r²SCAN+U (U = 3 eV on Cu)", "starting_structure": "a measured one from the Crystallography Open Database"}, "values": {"is_altermagnet": true, "largest_spin_moment_within_a_sphere_μB": 0.75, "wave_type": "d", "mean_splitting_in_the_top_1_eV_of_filled_states_eV": 0.003, "mean_splitting_in_the_bottom_1_eV_of_empty_states_eV": 0.0, "largest_splitting_in_those_filled_states_eV": 0.033, "is_clearly_below_other_sorts_of_order": false, "best_other_order_less_best_altermagnet_meV_per_magnetic_atom": -0.1}, "ground_state": {"method": "r²SCAN+U", "program": "dft", "energy_above_hull_meV_per_atom": 0, "magnetic_order": "antiferromagnetic", "kind_of_order_is_decided_in_this_method": false}, "notes_on_the_results": {"notes": ["In the calculated order, spins are opposed in all of the Cu2–Cu2 pairs at 3.08 Å and in all of the Cu1–Cu2 pairs at 3.59 Å. An element's sites are numbered as they come in the structure. The real crystal's pattern can be another.", "It is an altermagnet, of d-wave type. No translation or inversion takes one spin's atoms to the other's, but a twofold screw rotation does. So the two spins' bands are split, with a sign that changes across two surfaces through Γ. Of the orders that were searched, the best that isn't an altermagnet lies within 0.5 meV per Cu of it, which is too close to rank. An order that alternates from cell to cell is no altermagnet. For each of the 7 distinct ways to double the cell, the one that is most like this order was also run, with no atom moved from this order's own relaxed structure. The lowest of those, which alternates across the (010) planes, lies within 0.5 meV per Cu of it, which is too close to rank. The energy that is given for the best other order counts the lowest of the doubled cells too.", "The splittings leave out spin–orbit coupling, and are between each band and the same band of the other spin at its k-point. A mean splitting is over a mesh of 251 k-points that is skewed to keep off the planes where symmetry allows no splitting. The largest splitting found in the top 1 eV of the filled states is 0.033 eV, between −0.90 and −0.87 eV from the valence top, at a point near k = (0.11, 0.04, 0.17). Bands are paired in order of energy, which understates a splitting where they cross. Here k is in the reciprocal axes of the conventional cell.", "The remaining notes are on the crystal's structure and ground state.", "The magnetic order is undecided, since the lowest states are too close to rank with confidence.", "The gap depends on the order: in r²SCAN+U and on the same k-points, another state, with a net moment of 0.5 μB per formula unit, has a gap that is 0.09 eV narrower."]}, "run_times": {"this_property": ["r²SCAN+U single point with band energies (72 atoms, 64 k-points, bands at 125 k-points, spin-polarised): 5.8 min on 16 vCPUs (AMD EPYC).", "r²SCAN+U single point, 8 runs (spin-polarised): from 72 s (72 atoms, 48 k-points) to 4.6 min (144 atoms, 24 k-points) on 16 vCPUs, summing to 25 min.", "Together these used 8.3 vCPU-hours."]}}